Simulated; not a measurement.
{"series": "H2O* + O* → 2 OH* on NbSi₂(10-12)", "what_changes": "the layer that covers the face", "about": "These values are gathered from the members' own records, and the series may have further members that aren't given here. A pair of members is compared in the methods that have both. The methods disagree on it if two put it in opposite orders, each by more than any stated margin, and it's otherwise too close to tell if one is within that margin. Signs are counted likewise. A percentage is null where the mean size is within the margin. Agreement between methods doesn't show that they're right.", "quantities": [{"quantity": "the top above the reactants, in eV", "methods_and_checks": ["Plane-wave PAW DFT. rev-vdW-DF2 made the structures and vibrations, from starts that learned potentials proposed, and r²SCAN+rVV10, optB88-vdW and RPBE are single points on those structures. optB88-vdW is close kin to rev-vdW-DF2, so their agreement shows little. RPBE has no dispersion, so it binds large fragments too weakly, to the slab and to each other. A star marks what is adsorbed. Energies are electronic, with no zero-point energy unless they say so. PET-MAD ran with D3 dispersion. A covered cell keeps its whole layer, and no barrier to getting through that is counted. Against 15 barriers of small molecules on Ru, Rh, Ir and NiAl, derived from measurements (three are those of functionals that match molecular beams, one of them RPBE), the mean absolute error was 0.41 eV (46% of the mean size) in rev-vdW-DF2, 0.50 (55%) in r²SCAN+rVV10, 0.35 (39%) in optB88-vdW and 0.16 (18%) in RPBE. On average rev-vdW-DF2 put the 7 from the gas 0.56 eV (77%) too low, the 5 splittings on the surface 0.29 eV (31%) too low and the 3 recombinations 0.28 eV (22%) too high. In rev-vdW-DF2, 29 differences between them of over 0.2 eV (0.87 on average) were 58% off, and 86% had the right sign. So rev-vdW-DF2 missed our pass mark (0.2 eV and 25%, with differences under 50% off and 85% right in sign). RPBE met it. Trends between faces are barely tested. No measured case had a halogen, a precursor or a large ligand, or was on Mo or a silicide. That check is of clean faces. Among spectators only two values were checked, water's binding among O on Ru and CO's barrier to burning among O on Rh (with 0.44 of a layer, against the measured 0.5), and the mean absolute error was 0.18 eV (20% of the mean size) in rev-vdW-DF2, 0.33 (37%) in r²SCAN+rVV10, 0.18 (21%) in optB88-vdW and 0.27 (30%) in RPBE. These are too few for a pass."], "members": [{"member": "none", "rev-vdW-DF2": 0.12, "r²SCAN+rVV10": 0.17, "optB88-vdW": 0.2, "RPBE": 0.21}, {"member": "O*, 21 in the cell, or 13.7 a nm²", "note": "Its own record lists doubts. ", "rev-vdW-DF2": 0.04, "r²SCAN+rVV10": 0.06, "optB88-vdW": 0.05, "RPBE": 0.06}], "agreement": {"margin": 0.05, "all methods but RPBE": {"on_each_member's_sign": {"agree": 1, "disagree": 0, "too_close_to_tell": 1}, "on_each_pair's_order": {"agree": 1, "disagree": 0}}, "all methods": {"on_each_member's_sign": {"agree": 1, "disagree": 0, "too_close_to_tell": 1}, "on_each_pair's_order": {"agree": 1, "disagree": 0}}, "r²SCAN+rVV10 against rev-vdW-DF2": {"on_each_member's_sign": {"agree": 1, "disagree": 0, "too_close_to_tell": 1}, "on_each_pair's_order": {"agree": 1, "disagree": 0}, "mean_difference": 0.035, "mean_absolute_difference_as_percent_of_the_mean_size": 43.8, "mean_absolute_difference_in_changes_between_members_as_percent_of_their_mean_size": 37.5}, "optB88-vdW against rev-vdW-DF2": {"on_each_member's_sign": {"agree": 1, "disagree": 0, "too_close_to_tell": 1}, "on_each_pair's_order": {"agree": 1, "disagree": 0}, "mean_difference": 0.045, "mean_absolute_difference_as_percent_of_the_mean_size": 56.3, "mean_absolute_difference_in_changes_between_members_as_percent_of_their_mean_size": 87.5}, "RPBE against rev-vdW-DF2": {"on_each_member's_sign": {"agree": 1, "disagree": 0, "too_close_to_tell": 1}, "on_each_pair's_order": {"agree": 1, "disagree": 0}, "mean_difference": 0.055, "mean_absolute_difference_as_percent_of_the_mean_size": 68.7, "mean_absolute_difference_in_changes_between_members_as_percent_of_their_mean_size": 87.5}}}]}